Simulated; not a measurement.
{"formula": "Co7Pd", "space_group": "P-6m2", "property": "Bader charges", "method": {"name": "r²SCAN, with Bader's analysis of the density", "program": "our DFT code", "known_error": "In our tests on over 100 crystals, our DFT code's and VASP's mean charges of an element differed by 0.01 e in the median, and by about 0.3 e at most, in perchlorates, where our DFT code's match a calculation with all the electrons."}, "notes": ["Sites are numbered by element in the order of the structure's list, and are given only where an element's atoms differ by 0.05 e or more.", "A Bader charge is not an oxidation state: in a salt it's usually smaller, and in an alloy it also counts how the atoms share the space.", "Our own script averages the atoms' charges, and gives any maximum of the density on a bond between two like atoms of a non-metal or metalloid to those atoms.", "Electrons between the atoms, as in an electride, count as an atom's unless the density has a maximum there.", "The remaining notes are on the crystal's structure and ground state.", "r²SCAN puts the magnetic metals Cr, Fe and Co too low in energy beside many of their compounds, so one that has been made can seem unstable, most of all where that element is among its competing phases.", "r²SCAN can give a metal moments that are too large, or that the real one lacks, and can choose the wrong order."], "structure": {"cell": {"a": 5.061, "c": 4.07}, "sites": [["Co", "1a", 0, 0, 0], ["Co", "3j", 0.5062, 0.4938, 0], ["Co", "3k", 0.8331, 0.1669, 0.5], ["Pd", "1d", "1/3", "2/3", 0.5]], "relaxed_in": "r²SCAN", "starting_structure": "a calculated one from the Alexandria database"}, "values": {"mean_charges_e": {"Co": 0.08, "Pd": -0.59}, "charges_of_unlike_sites_e": {"Co1": 0.0, "Co2": 0.1, "Co3": 0.09}, "mean_basin_volumes_Å3": {"Co": 10.8, "Pd": 14.6}}, "ground_state": {"method": "r²SCAN", "program": "our DFT code", "energy_above_hull_meV_per_atom": 60, "magnetic_order": "ferromagnetic"}, "run_times": {"this_property": ["Our DFT code, r²SCAN single point with Bader charges (8 atoms, 1,200 k-points, spin-polarised): 2.1 min on 4 vCPUs (AMD EPYC)."]}}